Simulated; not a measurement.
{"formula": "AgFe2F8", "space_group": "C2/m", "property": "orbital make-up of the electronic states", "method": {"name": "r²SCAN+U (U = 2.5 eV on Fe), with Löwdin's projections of the states", "program": "our DFT code", "known_error": "In our tests on eleven compounds of Cr to Ni, VASP's U, which acts on other orbitals than our DFT code's, gave the d states 1 to 9 points more of the valence edge, in one made the lowest empty state another band's, and moved the d states' centre up by up to 0.4 eV and the anion's p down by up to 0.6 in the five where those were compared, while another choice of orbitals often changes a share by 10 to 60% of itself."}, "notes": ["Our DFT code projects the states on free atoms' orbitals, made orthogonal by Löwdin's method, and our own script averages over energy, so counts and shares are approximate.", "A shell's centre is the mean energy of the middle 80% of its filled states, over all its element's atoms, and its marks are the means around their 10% and 90% points. Its count includes its share of the bonds, so a formally empty shell has one too.", "What a shell has below the lowest energy that is counted, as in the 2s bands of N, O and F, is left out, so its count can be short.", "Energies are from the valence-band top, and states are counted down to −12 eV. A shell may have gaps between its marks, so its centre is a mean and needn't be a level. Weight in a distant band can pull a mark far out, and the centre too.", "The U lowers the filled states of the shell that it acts on and raises the empty ones, so these figures depend on its size.", "The shares of the highest filled and the lowest empty state are means over any states that are degenerate with them. Those within 0.3 eV can differ, since a flatter band nearby can outweigh that state.", "The rest of the states lies in shells that aren't named, such as most elements' outer s, or in no orbital, as between the atoms. Most metals' empty p shells aren't projected on, so their neighbours' counts and shares take in part of that weight.", "The remaining notes are on the crystal's structure and ground state.", "r²SCAN+U can choose the wrong magnetic order, or give one to a crystal that really has none."], "caution": "The crystal's structure or ground state is in some doubt; see the notes after the results.", "values": {"filled_shells": {"Ag 4d": {"electrons_per_atom": 9.3, "centre_eV": -1.97, "lower_mark_eV": -4.4, "upper_mark_eV": -0.4}, "Fe 3d": {"electrons_per_atom": 5.5, "centre_eV": -5.76, "lower_mark_eV": -6.9, "upper_mark_eV": -2.1}, "F 2p": {"electrons_per_atom": 5.7, "centre_eV": -2.91, "lower_mark_eV": -5.3, "upper_mark_eV": -1.2}}, "shares_within_0.3_eV_of_the_valence_band_top_percent": {"Ag 4d": 51, "F 2p": 44, "Fe 3d": 3, "the rest": 1}, "shares_within_0.3_eV_of_the_conduction_band_bottom_percent": {"Ag 4d": 59, "F 2p": 34, "Fe 3d": 2, "the rest": 4}, "shares_of_the_highest_filled_state_percent": {"Ag 4d": 49, "F 2p": 46, "Fe 3d": 4, "the rest": 1}, "shares_of_the_lowest_empty_state_percent": {"Ag 4d": 61, "F 2p": 30, "Fe 3d": 3, "the rest": 6}}, "structure": {"cell": {"a": 8.207, "b": 6.309, "c": 5.372, "beta": 100.27}, "sites": [["Ag", "2a", 0, 0, 0], ["Fe", "4i", 0.3167, 0, 0.5523], ["F", "4i", 0.2007, 0, 0.828], ["F", "4i", 0.4412, 0, 0.2775], ["F", "8j", 0.1423, 0.192, 0.3433]], "relaxed_in": "r²SCAN+U (U = 2.5 eV on Fe)", "starting_structure": "a calculated one from the Alexandria database"}, "ground_state": {"method": "r²SCAN+U", "program": "our DFT code", "energy_above_hull_meV_per_atom": 82, "magnetic_order": "antiferromagnetic"}, "notes_on_the_results": {"notes": ["The remaining notes are on the crystal's structure and ground state.", "The crystal has moments on Ag, which has no U, and in our tests on such compounds the gap in r²SCAN+U was typically a third of HSE06's."]}, "run_times": {"this_property": ["Our DFT code, r²SCAN+U single point with density of states (22 atoms, 75 k-points, 726-point k-mesh for the density of states, spin-polarised): 93 s on 16 vCPUs (AMD EPYC)."]}}